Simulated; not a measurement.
{"formula": "CsMn4Cl9", "space_group": "I4_1/a", "property": "orbital make-up of the electronic states", "method": {"name": "r²SCAN+U+rVV10 (U = 1.7 eV on Mn), with Löwdin's projections of the states", "program": "our DFT code", "known_error": "In our tests on eleven compounds of Cr to Ni, VASP's U, which acts on other orbitals than our DFT code's, gave the d states 1 to 9 points more of the valence edge, in one made the lowest empty state another band's, and moved the d states' centre up by up to 0.4 eV and the anion's p down by up to 0.6 in the five where those were compared, while another choice of orbitals often changes a share by 10 to 60% of itself."}, "notes": ["Our DFT code projects the states on free atoms' orbitals, made orthogonal by Löwdin's method, and our own script averages over energy, so counts and shares are approximate.", "A shell's centre is the mean energy of the middle 80% of its filled states, over all its element's atoms, and its marks are the means around their 10% and 90% points. Its count includes its share of the bonds, so a formally empty shell has one too.", "Energies are from the valence-band top, and states are counted down to −12 eV, or −17 for Cs 5p and Cl 3p. A shell may have gaps between its marks, so its centre is a mean and needn't be a level. Weight in a distant band can pull a mark far out, and the centre too.", "The U lowers the filled states of the shell that it acts on and raises the empty ones, so these figures depend on its size.", "The shares of the highest filled and the lowest empty state are means over any states that are degenerate with them. Those within 0.3 eV can differ, since a flatter band nearby can outweigh that state.", "The rest of the states lies in shells that aren't named, such as most elements' outer s, or in no orbital, as between the atoms. Most metals' empty p shells aren't projected on, so their neighbours' counts and shares take in part of that weight.", "The empty d shell of Cs isn't projected on, so the other atoms' shares take in part of that weight.", "These states are calculated without spin–orbit coupling, which would split Cs 5p.", "The remaining notes are on the crystal's structure and ground state.", "In our tests on five chlorides and bromides, the gap in r²SCAN with a U was up to 1.5 eV too narrow.", "r²SCAN+U+rVV10 can choose the wrong magnetic order, or give one to a crystal that really has none."], "structure": {"origin_choice": 2, "cell": {"a": 11.589, "c": 10.295}, "sites": [["Cs", "4a", 0, 0.25, 0.125], ["Mn", "16f", 0.1039, 0.0431, 0.6319], ["Cl", "4b", 0, 0.25, 0.625], ["Cl", "16f", 0.0971, 0.0428, 0.3808], ["Cl", "16f", 0.1022, 0.051, 0.8706]], "relaxed_in": "r²SCAN+U+rVV10 (U = 1.7 eV on Mn)", "starting_structure": "a calculated one from the Materials Project"}, "values": {"filled_shells": {"Cs 5p": {"electrons_per_atom": 6.0, "centre_eV": -6.54, "lower_mark_eV": -6.6, "upper_mark_eV": -6.3}, "Mn 3d": {"electrons_per_atom": 5.2, "centre_eV": -2.71, "lower_mark_eV": -4.1, "upper_mark_eV": -0.5}, "Cl 3p": {"electrons_per_atom": 5.6, "centre_eV": -2.37, "lower_mark_eV": -4.1, "upper_mark_eV": -0.7}}, "shares_within_0.3_eV_of_the_valence_band_top_percent": {"Cl 3p": 64, "Mn 3d": 34, "the rest": 2}, "shares_within_0.3_eV_of_the_conduction_band_bottom_percent": {"Mn 3d": 88, "Cl 3p": 2, "the rest": 9}, "shares_of_the_highest_filled_state_percent": {"Cl 3p": 65, "Mn 3d": 33, "the rest": 1}, "shares_of_the_lowest_empty_state_percent": {"Mn 3d": 87, "Cl 3p": 3, "the rest": 11}}, "ground_state": {"method": "r²SCAN+U+rVV10", "program": "our DFT code", "energy_above_hull_meV_per_atom": 0, "magnetic_order": "antiferromagnetic"}, "notes_on_the_results": {"notes": ["The highest energy at which Cs 5p holds most of the states is −6.46 eV, and the next band begins 1.80 eV above that."]}, "run_times": {"this_property": ["Our DFT code, r²SCAN+U+rVV10 single point with density of states (56 atoms, 3×3×3 k-mesh, 150-point k-mesh for the density of states, spin-polarised): 9.5 min on 16 vCPUs (AMD EPYC)."]}}